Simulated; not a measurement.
{"formula": "Ba3LaTi2O9", "space_group": "P-3m1", "property": "orbital make-up of the electronic states", "method": {"name": "r²SCAN, with Löwdin's projections of the states", "program": "our DFT code", "known_error": "In our tests on 61 crystals, our DFT code and VASP agreed within 0.05 eV on a centre and 1 point on a share nine times in ten, but another choice of orbitals often changes a share by 10 to 60% of itself, and typically moves a centre by 0.1 eV, or by 0.3 for an early metal's d and 0.7 for a metal's p."}, "notes": ["Our DFT code projects the states on free atoms' orbitals, made orthogonal by Löwdin's method, and our own script averages over energy, so counts and shares are approximate.", "A shell's centre is the mean energy of the middle 80% of its filled states, over all its element's atoms, and its marks are the means around their 10% and 90% points. Its count includes its share of the bonds, so a formally empty shell has one too.", "What a shell has below the lowest energy that is counted, as in the 2s bands of N, O and F, is left out, so its count can be short.", "Energies are from the Fermi level, and states are counted down to −12 eV, or −17 for Ba 5p. A shell may have gaps between its marks, so its centre is a mean and needn't be a level. Weight in a distant band can pull a mark far out, and the centre too.", "Densities of states are of both spins, and are converged to about 5%, except beside narrow peaks and in dips. Those at the Fermi level are averaged over about 0.1 eV, so beside a steep edge they take in its tail.", "The rest of the states lies in shells that aren't named, such as most elements' outer s, or in no orbital, as between the atoms. Most metals' empty p shells aren't projected on, so their neighbours' counts and shares take in part of that weight.", "The empty d shell of Ba is projected on for the shares, and not for the counts.", "The d shells of Ba and La are wide enough to take in part of the neighbours' states, so their weight in the filled states and at the Fermi level can be too high.", "The f shell of La is empty in the free atom, so its count is mixed in from other states, and its weight in the filled states and at the Fermi level depends much on the projection.", "These states are calculated without spin–orbit coupling, which would split Ba 5p.", "The remaining notes are on the crystal's structure and ground state.", "r²SCAN can give a metal moments that are too large, or that the real one lacks, and can choose the wrong order."], "caution": "The crystal's structure or ground state is in some doubt; see the notes after the results.", "structure": {"cell": {"a": 5.895, "c": 7.529}, "sites": [["Ba", "1a", 0, 0, 0], ["Ba", "2d", "1/3", "2/3", 0.293], ["La", "1b", 0, 0, 0.5], ["Ti", "2d", "1/3", "2/3", 0.83], ["O", "3e", 0.5, 0, 0], ["O", "6i", 0.1777, 0.8223, 0.6993]], "relaxed_in": "r²SCAN", "starting_structure": "a calculated one from the Alexandria database"}, "values": {"filled_shells": {"Ba 5p": {"electrons_per_atom": 5.9, "centre_eV": -10.78, "lower_mark_eV": -11.1, "upper_mark_eV": -9.9}, "La 5d": {"electrons_per_atom": 1.3, "centre_eV": -2.54, "lower_mark_eV": -5.7, "upper_mark_eV": -1.0}, "La 4f": {"electrons_per_atom": 0.3, "centre_eV": -1.49, "lower_mark_eV": -2.7, "upper_mark_eV": -0.5}, "Ti 3d": {"electrons_per_atom": 2.0, "centre_eV": -2.72, "lower_mark_eV": -3.4, "upper_mark_eV": -1.7}, "O 2p": {"electrons_per_atom": 5.0, "centre_eV": -1.77, "lower_mark_eV": -3.2, "upper_mark_eV": -0.5}}, "states_at_the_fermi_level_per_eV_per_atom": 0.35, "mean_states_per_eV_per_atom_in_ranges_from_the_fermi_level": {"−1.5 to 0 eV": 0.94, "−0.3 to 0 eV": 0.43, "0 to 0.3 eV": 0.22, "0 to 1.5 eV": 0.044}, "shares_at_the_fermi_level_percent": {"O 2p": 95, "Ba 5d": 2, "the rest": 2}, "states_at_the_fermi_level_per_eV_per_atom_of_its_element": {"Ba 5d": 0.037, "La 5d": 0.013, "La 4f": 0.009, "Ti 3d": 0.007, "O 2p": 0.55}}, "ground_state": {"method": "r²SCAN", "program": "our DFT code", "energy_above_hull_meV_per_atom": 94, "magnetic_order": "ferromagnetic", "kind_of_order_is_decided_in_this_method": false}, "notes_on_the_results": {"notes": ["Within 1.5 eV of the Fermi level the density of states, per eV and atom and averaged over about 0.1 eV, is highest (1.21) at −0.90 eV. It stays above half of that from −1.98 to −0.23 eV, which reaches beyond those 1.5 eV. Within 1.5 eV of the Fermi level it is lowest (0.000) at the upper end of that range.", "The remaining notes are on the crystal's structure and ground state.", "The magnetic order is undecided, since the lowest states are too close to rank with confidence.", "The ground state's Fermi level lies about 0.2 eV below a gap of about 3.0 eV, with 1 hole between them for every 15 atoms. The crystal's carriers and moments are those of holes in its anions' p bands. A functional without exact exchange spreads such holes too far, and so can a hybrid on the same symmetric structure. A real crystal would probably trap them, on single anions or in bonds between two, and not be a magnetic metal."]}, "run_times": {"this_property": ["Our DFT code, r²SCAN single point with density of states, 2 runs (15 atoms, 245 k-points, 1,521-point k-mesh for the density of states, spin-polarised): 73 to 75 s each on 16 vCPUs (Intel Xeon).", "Of these, the runs added for the analysis of the shells (methods run: r²SCAN) used 19 vCPU-minutes.", "Of these, the runs added for the analysis of the Fermi level (methods run: r²SCAN) used 20 vCPU-minutes.", "A calculation may also rest on runs that weren't added for it."]}}